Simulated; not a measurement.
{"formula": "EuBi2O4Br", "space_group": "P4/mmm", "property": "altermagnetism and spin splitting", "method": {"name": "r²SCAN", "program": "dft", "known_error": "Its classing of a given order agreed with a second analysis for all 137 antiferromagnets in our tests, so it is as sure as the calculated order and structure."}, "notes": ["These values belong to the calculated collinear order, which may well not be the real one, and another order would have others.", "In the calculated order, spins are opposed in half of the Eu–Eu pairs at 3.91 Å and in all at 5.53 Å. The real crystal's pattern can be another.", "The values leave out spin–orbit coupling.", "The remaining notes are on the crystal's structure and ground state.", "r²SCAN puts Eu's filled 4f levels too high, which narrows the gap of a compound of divalent Eu or closes it, and its volume can be 5% too small. It also binds trivalent Eu too weakly, by about 0.6 eV for each Eu atom beyond its usual error, in our test against measurement.", "Beside the open 4f shell of trivalent Ce, Eu or Yb, the gap in r²SCAN usually opens at the 4f levels, and was 4 to 8 times too narrow in our tests on five oxides.", "r²SCAN can choose the wrong magnetic order, or give one to a crystal that really has none."], "caution": "The crystal's structure or ground state is in some doubt; see the notes after the results.", "structure": {"cell": {"a": 3.911, "c": 9.298}, "sites": [["Eu", "1a", 0, 0, 0], ["Bi", "2h", 0.5, 0.5, 0.2702], ["O", "4i", 0, 0.5, 0.1534], ["Br", "1b", 0, 0, 0.5]], "relaxed_in": "r²SCAN", "starting_structure": "a measured one from the Crystallography Open Database"}, "values": {"is_altermagnet": false, "largest_spin_moment_within_a_sphere_μB": 6.0}, "ground_state": {"method": "r²SCAN", "program": "dft", "energy_above_hull_meV_per_atom": 0, "magnetic_order": "antiferromagnetic"}, "notes_on_the_results": {"notes": ["It isn't an altermagnet, since a translation takes one spin's atoms to the other's, which makes the two spins' bands the same at every k-point. None of the orders that were searched is one.", "The remaining notes are on the crystal's structure and ground state.", "Its Eu has a moment of about 6 μB, which marks it as trivalent, or nearly so. The real trivalent ion has no moment in its ground state, since its orbital moment, which is left out here, cancels its spin. r²SCAN also puts its one empty majority-spin 4f level at or just above the Fermi level, which closes any real gap or makes it far too narrow."]}}